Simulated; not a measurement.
{"formula": "Rb2Zn2F7", "space_group": "Cmmm", "property": "relaxed structure and formation energy", "method": {"name": "r²SCAN", "program": "dft", "known_error": "On oxides and halides in our tests, it missed measured formation enthalpies by 0.07 eV per atom and volumes by 1% on average. Its competing phases and elements may have used any of our builds. Put on one zero, their energies agreed within 0.13 meV per atom in nine of ten, but about one magnetic run in fifty ended in another state."}, "notes": ["The hull is built from a list of measured and predicted phases of these elements, in the same method. Most of those were relaxed by a learned potential and then loosely by DFT, which in a few left the potential's cell as it was.", "The states at the Fermi level are averaged over about 0.1 eV.", "A label such as F1 counts that element's sites, in the structure's order.", "The formation energy is relative to bcc Rb, hcp Zn and F₂ molecules.", "Our list of phases has no other structure of this formula, so none was compared.", "Without a U, r²SCAN can turn an insulating oxide or halide with moments into a metal.", "r²SCAN can give a metal moments that are too large, or that the real one lacks, and can choose the wrong order."], "values": {"formation_energy_eV_per_atom": -2.502, "energy_above_hull_meV_per_atom": 68, "cohesive_energy_eV_per_atom": 3.47, "band_gap_eV": 0.0, "states_at_fermi_level_per_eV_per_atom": 0.11, "unenhanced_sommerfeld_coefficient_mJ_per_K2_per_mol_of_atoms": 0.26, "density_g_per_cm3": 4.04, "volume_Å3_per_atom": 16.25, "magnetic_order": "antiferromagnetic", "kind_of_order_is_decided_in_this_method": true, "net_moment_μB_per_formula_unit": 0.0, "dimensions_of_bonding": 3, "is_polar": false, "nearest_neighbours_Å": {"Zn–F": 1.85, "Rb–F": 2.92}, "neighbours": {"Rb": "10 F (4 at 2.92, 4 at 3.05 and 2 at 3.44 Å) [4 more F at 3.65 to 3.69 Å]", "Zn": "5 F (2 at 1.85, 2 at 1.93 and 1 at 1.96 Å) [ZnF₅ square pyramid]", "F1": "2 Zn at 1.96 Å (180° apart) and 4 Rb at 3.44 Å", "F2": "2 Zn at 1.93 Å (159° apart)", "F3": "1 Zn at 1.85 Å and 4 Rb (2 at 2.92 and 2 at 3.05 Å)"}, "shortest_distances_of_other_pairs_Å": {"Zn–Zn": 3.65, "Rb–Rb": 3.79, "Rb–Zn": 3.96}, "lowest_mixture_of_other_formulas": [{"formula": "RbZn2F6", "space_group": "Pnma", "share_of_atoms": 0.409, "formation_energy_eV_per_atom": -2.456, "structure_is_by_analogy": true}, {"formula": "Rb2ZnF5", "space_group": "P4/mmm", "share_of_atoms": 0.364, "formation_energy_eV_per_atom": -2.545, "structure_is_from": "Alexandria"}, {"formula": "RbZnF3", "space_group": "Pm-3m", "share_of_atoms": 0.227, "formation_energy_eV_per_atom": -2.817, "structure_is_by_analogy": true}], "energy_above_that_mixture_meV_per_atom": 68}, "structure": {"cell": {"a": 7.583, "b": 12.432, "c": 3.791}, "sites": [["Rb", "4i", 0, 0.2688, 0], ["Zn", "4h", 0.2409, 0, 0.5], ["F", "2c", 0.5, 0, 0.5], ["F", "4g", 0.1948, 0, 0], ["F", "8q", 0.2149, 0.1482, 0.5]], "relaxed_in": "r²SCAN", "before_relaxation": {"source": "a calculated one from the Alexandria database", "space_group": "Cmmm", "cell": {"a": 7.942, "b": 12.674, "c": 3.823}, "sites": [["Rb", "4i", 0, 0.2545, 0], ["Zn", "4h", 0.25, 0, 0.5], ["F", "2c", 0.5, 0, 0.5], ["F", "4g", 0.1858, 0, 0], ["F", "8q", 0.2284, 0.1494, 0.5]]}}, "notes_on_the_results": {"notes": ["DFT reaches this structure both by itself and after a learned potential has taken the relaxation's first steps. No distortion of lower symmetry was looked for, except any that an order of spins or orbitals brings, so the crystal may be unstable against one.", "Through its 5 F, Zn shares corners with 3 Zn (Zn–F–Zn 159 to 180°). That count leaves out Rb.", "The relaxed crystal is itself among the listed phases, one from Alexandria.", "Its electrons could fill whole bands, but these overlap the next by at least 0.95 eV."]}, "run_times": {"relaxation_and_ground_state": ["The learned potential PET-MAD, first guess at the structure, which DFT may not use (11 atoms): 10 s on 4 vCPUs (AMD EPYC).", "r²SCAN single point, 6 runs (11 atoms): from 13 s (144 k-points, light settings) to 29 s (144 k-points, spin-polarised, light settings) on 4 vCPUs (Intel Xeon), summing to 2.0 min.", "r²SCAN single point, 13 runs (spin-polarised): from 4 s (22 atoms, 72 k-points, light settings) to 26 s (22 atoms, 160 k-points, light settings) on 16 vCPUs, summing to 2.4 min.", "r²SCAN relaxation, 2 runs (11 atoms, spin-polarised): 7 s (105 k-points, 6 steps) and 21 s (224 k-points, 7 steps) on 16 vCPUs.", "r²SCAN single point with band energies (22 atoms, 240 k-points, bands at 120 k-points, spin-polarised): 56 s on 16 vCPUs (Intel Xeon).", "Together these used 70 vCPU-minutes."]}}